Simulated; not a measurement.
{"formula": "Zr12ZnAl3", "space_group": "P4/mmm", "property": "plasma frequency and Fermi velocity", "method": {"name": "r²SCAN", "program": "The DFT code and BoltzTraP2 26.3.1", "known_error": "In our tests on 28 metals, its plasma frequencies missed the measured ones by 13% in the median and were mostly too high, most of all in the magnets Fe and FeSn, at 1.7 and 2.6 times the measured."}, "notes": ["BoltzTraP2 interpolated the bands from 432 irreducible k-points. The sums over the Fermi surface are at 300 K, without spin–orbit coupling. The plasma frequency is Drude's, unscreened. All electrons are taken to have one mean free path λ, which isn't calculated. Correlations that make electrons heavier are left out."], "values": {"plasma_frequency_eV": 3.17, "rms_fermi_velocity_1e5_m_per_s": 3.13, "resistivity_times_mean_free_path_1e-16_ohm_m2": 16.3, "lowest_plasma_frequency_eV": 3.13, "highest_plasma_frequency_eV": 3.27, "resistivity_times_mean_free_path_along_best_axis_1e-16_ohm_m2": 16.3, "resistivity_times_mean_free_path_along_worst_axis_1e-16_ohm_m2": 16.4}, "structure": {"cell": {"a": 4.37, "c": 17.457}, "sites": [["Zr", "1a", 0, 0, 0], ["Zr", "1b", 0, 0, 0.5], ["Zr", "2g", 0, 0, 0.2489], ["Zr", "4i", 0, 0.5, 0.1243], ["Zr", "4i", 0, 0.5, 0.3747], ["Zn", "1c", 0.5, 0.5, 0], ["Al", "1d", 0.5, 0.5, 0.5], ["Al", "2h", 0.5, 0.5, 0.2483]], "relaxed_in": "r²SCAN", "starting_structure": "a calculated one from the Alexandria database"}, "ground_state": {"method": "r²SCAN", "program": "dft", "energy_above_hull_meV_per_atom": 6, "magnetic_order": "none"}, "notes_on_the_results": {"notes": ["The plasma frequency is 3.13 eV in the ab plane and 3.27 along c, with a root mean square of 3.17. On their own k-mesh, these sums have 0.82 states per eV and atom at the Fermi level.", "The resistivity times λ is 16.3 × 10⁻¹⁶ Ω m² in the ab plane and 16.4 along c, with a harmonic mean of 16.3."]}, "run_times": {"this_property": ["r²SCAN single point with band energies, 7 runs (16 atoms, 243 k-points): from 11 s (bands at 40 k-points) to 38 s (bands at 320 k-points) on 16 vCPUs (AMD EPYC), summing to 3.0 min.", "BoltzTraP2, band interpolation and Boltzmann transport, 4 runs (16 atoms, 12 bands): from 3 s (40 irreducible k-points) to 5 s (432 irreducible k-points) on 4 vCPUs (AMD EPYC), summing to 15 s.", "Together these used 49 vCPU-minutes."]}}